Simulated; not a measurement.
{"formula": "BaBiO3", "space_group": "C2/m", "property": "Bader charges", "method": {"name": "r²SCAN, with Bader's analysis of the density", "program": "our DFT code", "known_error": "In our tests on over 100 crystals, our DFT code's and VASP's mean charges of an element differed by 0.01 e in the median, and by about 0.3 e at most, in perchlorates, where our DFT code's match a calculation with all the electrons."}, "notes": ["Sites are numbered by element in the order of the structure's list, and are given only where an element's atoms differ by 0.05 e or more.", "A Bader charge is not an oxidation state: in a salt it's usually smaller, and in an alloy it also counts how the atoms share the space.", "Our own script averages the atoms' charges, and gives any maximum of the density on a bond between two like atoms of a non-metal or metalloid to those atoms.", "The values leave out spin–orbit coupling."], "caution": "The crystal's structure or ground state is in some doubt; see the notes after the results.", "structure": {"cell": {"a": 10.641, "b": 6.15, "c": 6.207, "beta": 125.33}, "sites": [["Ba", "4i", 0.2489, 0, 0.7425], ["Bi", "2a", 0, 0, 0], ["Bi", "2d", 0, 0.5, 0.5], ["O", "4i", 0.2606, 0, 0.1886], ["O", "8j", 0.0396, 0.2577, 0.3011]], "relaxed_in": "r²SCAN", "starting_structure": "a measured one from the Crystallography Open Database"}, "values": {"mean_charges_e": {"Ba": 1.6, "Bi": 2.25, "O": -1.28}, "charges_of_unlike_sites_e": {"Bi1": 2.02, "Bi2": 2.49}, "mean_basin_volumes_Å3": {"Ba": 23.9, "Bi": 14.5, "O": 14.8}}, "ground_state": {"method": "r²SCAN", "program": "our DFT code", "energy_above_hull_meV_per_atom": 0, "magnetic_order": "none"}, "notes_on_the_results": {"notes": ["The remaining notes are on the crystal's structure and ground state.", "In r²SCAN, a gap as narrow as this crystal's is often half the real one, or less."]}, "run_times": {"this_property": ["Our DFT code, r²SCAN single point with Bader charges (10 atoms, 6×6×6 k-mesh): 10 s on 4 vCPUs (AMD EPYC)."]}}